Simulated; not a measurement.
{"formula": "KCmS2", "space_group": "R-3m", "property": "effective masses", "method": {"name": "r²SCAN+rVV10 without spin–orbit coupling or phonons, as the bare bands' conductivity masses, averaged over each edge's carriers at 300 K", "program": "The DFT code and BoltzTraP2 26.3.1", "known_error": "We have no test on magnets or on f bands, whose masses depend strongly on the functional."}, "notes": ["A carrier's mass is the harmonic mean over directions.", "The distance to the next band is the least at one k-point, among the states within 0.1 eV of the edge.", "The masses are averaged over magnetic domains.", "The moments are held in their order, which a real crystal may have lost at 300 K. Another order, even of nearly the same energy, can halve or double a heavy mass.", "In reality an actinide's 5f bands are much changed by spin–orbit coupling and by correlation, which are left out, so the figures for any edge that is made of them are only a rough guide.", "The remaining notes are on the crystal's structure and ground state.", "Nearly all the compounds of Cm from which the hull is built are copies of like elements' compounds, so a missing competing phase is likelier than usual.", "A non-collinear magnetic order, of which none was calculated, may be lower.", "The gap in r²SCAN+rVV10 is typically 20 to 30% too narrow, by our tests.", "With spin–orbit coupling a gap in r²SCAN+rVV10 is usually too narrow, so it needn't be nearer the real one than the gap without.", "r²SCAN+rVV10 can choose the wrong magnetic order, or give one to a crystal that really has none."], "structure": {"cell": {"a": 4.11, "c": 21.824}, "sites": [["K", "3a", 0, 0, 0], ["Cm", "3b", 0, 0, 0.5], ["S", "6c", 0, 0, 0.236]], "relaxed_in": "r²SCAN+rVV10", "starting_structure": "a calculated one, made by putting other elements into a structure from the Materials Project or the Crystallography Open Database, with its cell estimated from like compounds, by learned potentials and a fit to DFT's volumes"}, "values": {"electron_mass_mₑ": 0.67, "electron_masses_by_direction_mₑ": {"in the ab plane": 0.62, "along c": 0.81}, "electron_density_of_states_mass_mₑ": 1.2, "effective_density_of_conduction_states_at_300_K_per_cm3": 3.3e+19, "distance_to_the_next_conduction_band_of_its_spin_eV": 0.05, "hole_mass_mₑ": 0.86, "hole_masses_by_direction_mₑ": {"in the ab plane": 0.62, "along c": 3.9}, "hole_density_of_states_mass_mₑ": 1.4, "effective_density_of_valence_states_at_300_K_per_cm3": 4.1e+19, "distance_to_the_next_valence_band_of_its_spin_eV": 0.01}, "ground_state": {"method": "r²SCAN+rVV10", "program": "dft", "energy_above_hull_meV_per_atom": 0, "magnetic_order": "antiferromagnetic"}, "notes_on_the_results": {"notes": ["The magnetic cell is twice as large as the crystal's primitive cell. That folds the bands, so the next band can be the same one, brought from another wavevector."]}, "run_times": {"this_property": ["r²SCAN+rVV10 single point with band energies, 5 runs (8 atoms, 196 k-points, spin-polarised): from 17 s (bands at 75 k-points) to 33 s (bands at 320 k-points) on 16 vCPUs (AMD EPYC), summing to 2.1 min.", "BoltzTraP2, band interpolation and Boltzmann transport (8 atoms, 10 bands, 585 irreducible k-points): 10 s on 4 vCPUs (Intel Xeon).", "Together these used 35 vCPU-minutes."]}}